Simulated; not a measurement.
{"formula": "CaGdCuSe2S", "space_group": "Cmcm", "property": "refractive index and optical absorption", "method": {"name": "r²SCAN by independent particles, moved to HSE06's gap, without excitons, local fields, phonons or spin–orbit coupling", "program": "dft", "known_error": "We have no test on magnets, and in our tests on 54 other crystals with direct gaps over 1.2 eV, it missed the refractive index measured below the gap by 3% on average."}, "notes": ["In a magnet one shift for all transitions is crude, and those within an ion's own shell, which colour many such crystals, are missing. r²SCAN misplaces the f levels of Gd, so the transitions from or to them are unreliable.", "The onsets share the error of HSE06's gap. In our tests on 80 compounds of Cu or Ag, HSE06 missed the measured gap by 0.35 eV on average, and was usually too narrow.", "Coordinates of k are in the reciprocal axes of the conventional cell.", "The remaining notes are on the crystal's structure and ground state.", "The gap in r²SCAN is typically 20 to 30% too narrow, by our tests.", "r²SCAN can choose the wrong magnetic order, or give one to a crystal that really has none."], "caution": "The crystal's structure or ground state is in some doubt; see the notes after the results.", "structure": {"cell": {"a": 3.972, "b": 12.999, "c": 10.421}, "sites": [["Ca", "4c", 0, 0.2578, 0.25], ["Gd", "4a", 0, 0, 0], ["Cu", "4c", 0, 0.5211, 0.25], ["Se", "8f", 0, 0.3537, 0.5746], ["S", "4c", 0, 0.9199, 0.25]], "relaxed_in": "r²SCAN", "starting_structure": "a calculated one from the Open Quantum Materials Database"}, "values": {"refractive_index_at_long_wavelengths": 2.62, "electronic_permittivity": 6.86, "refractive_index_at_589_nm": 2.86, "refractive_index_at_589_nm_by_polarisation": {"along a": 2.89, "along b": 2.83, "along c": 2.84}, "birefringence_at_long_wavelengths": 0.056, "birefringence_at_589_nm": 0.061, "abbe_number": null, "onset_of_direct_absorption_at_1_per_μm_eV": 2.4, "onset_above_band_gap_eV": 0.62, "onset_of_direct_absorption_at_10_per_μm_eV": 3.16, "direct_absorption_at_589_nm_per_μm": 0, "efficiency_of_an_ideal_solar_cell_0.5_μm_thick_by_direct_absorption_percent": 10.4}, "ground_state": {"method": "r²SCAN", "program": "dft", "energy_above_hull_meV_per_atom": 8, "magnetic_order": "antiferromagnetic", "kind_of_order_is_decided_in_this_method": false}, "notes_on_the_results": {"notes": ["Every transition is moved up by 0.61 eV, which makes the least direct gap 2.24 eV, as in HSE06. The band gap in HSE06 is 1.78 eV, and without phonons nothing is absorbed between the two.", "The transition across r²SCAN's least direct gap, at the zone-boundary point k = (0, 1, 0), is weak: its Kane energy 2|p|²/m is 0.01 eV, as a mean over polarisations (0.03 along a, 0.00 along b and 0.00 along c). The first transition at that point whose mean Kane energy is 1 eV or more lies 1.51 eV higher.", "Some polarisation reaches 1 per μm at 2.35 eV, and at 2.59 eV all of them do, a spread of 0.24 eV. By axis, it is first reached at 2.35 eV along a, 2.47 eV along b and 2.59 eV along c.", "Up to 9 eV, the mean ε₂, smoothed by 0.1 eV, has peaks of 9.7 at 4.2 eV and 7.4 at 6.3 eV.", "The mean index rises by 0.2603 from 656 to 486 nm, for an Abbe number of 7.1, which doesn't count, since the crystal absorbs at or near those wavelengths.", "Sunlight (AM1.5G) offers 20.1 mA/cm² above the band gap of 1.78 eV, of which a film 500 nm thick on a mirror, with no reflection at its front, absorbs 7.8 by direct transitions. With only the radiative loss of a perfect absorber with that gap, a film's efficiency would be 10.4%. With so indirect a gap a real film also absorbs with a phonon's help, as silicon does, and could be far more efficient.", "The remaining notes are on the crystal's structure and ground state.", "The magnetic order is undecided, since the lowest states are too close to rank with confidence.", "The gap depends on the order: in r²SCAN and on the same k-points, another state, with a net moment of 7.0 μB per formula unit, has a gap that is 0.23 eV narrower."]}, "run_times": {"this_property": ["HSE06 single point with band energies (12 atoms, 24 k-points, bands at 2 k-points, spin-polarised): 42 s on 16 vCPUs (Intel Xeon).", "PBEsol+U single point (12 atoms, 12 k-points, spin-polarised): 12 s on 4 vCPUs (Intel Xeon).", "HSE06 single point (12 atoms, 24 k-points, spin-polarised): 66 s on 16 vCPUs (Intel Xeon).", "r²SCAN single point with independent-particle optics (12 atoms, 180 k-points, 90-point k-mesh for the optics, 170 bands, k·p interpolation between the k-points, spin-polarised): 98 s on 16 vCPUs (Intel Xeon).", "r²SCAN single point with independent-particle optics (12 atoms, 180 k-points, 1 k-point for the optics, 55 empty bands, spin-polarised): 1.7 min on 16 vCPUs (Intel Xeon).", "Together these used 83 vCPU-minutes."]}}